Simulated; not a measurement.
{"formula": "Sr2Pt2Al", "space_group": "Immm", "property": "Bader charges", "method": {"name": "r²SCAN, with Bader's analysis of the density", "program": "our DFT code", "known_error": "In our tests on over 100 crystals, our DFT code's and VASP's mean charges of an element differed by 0.01 e in the median, and by about 0.3 e at most, in perchlorates, where our DFT code's match a calculation with all the electrons."}, "notes": ["A Bader charge is not an oxidation state: in a salt it's usually smaller, and in an alloy it also counts how the atoms share the space.", "Our own script averages the atoms' charges, and gives any maximum of the density on a bond between two like atoms of a non-metal or metalloid to those atoms.", "Electrons between the atoms, as in an electride, count as an atom's unless the density has a maximum there.", "The values leave out spin–orbit coupling."], "caution": "The crystal's structure or ground state is in some doubt; see the notes after the results.", "values": {"mean_charges_e": {"Sr": 1.33, "Pt": -1.98, "Al": 1.3}, "mean_basin_volumes_Å3": {"Sr": 19.5, "Pt": 33.1, "Al": 14.2}}, "structure": {"cell": {"a": 4.212, "b": 5.85, "c": 9.698}, "sites": [["Sr", "4i", 0, 0, 0.3072], ["Pt", "4g", 0, 0.2444, 0], ["Al", "2b", 0, 0.5, 0.5]], "relaxed_in": "r²SCAN", "starting_structure": "a calculated one from the Alexandria database"}, "ground_state": {"method": "r²SCAN", "program": "our DFT code", "energy_above_hull_meV_per_atom": 28, "magnetic_order": "none"}, "notes_on_the_results": {"notes": ["The remaining notes are on the crystal's structure and ground state.", "The crystal lies 28 meV per atom above another structure of this formula, one built by analogy with a form of Sr₂Pt₂In, in space group C2/c."]}, "run_times": {"this_property": ["Our DFT code, r²SCAN single point with Bader charges (5 atoms, 800 k-points): 16 s on 4 vCPUs (AMD EPYC)."]}}